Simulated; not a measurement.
{"formula": "Pa2Se4Cl", "space_group": "Ima2", "property": "orbital make-up of the electronic states", "method": {"name": "r²SCAN+rVV10, with Löwdin's projections of the states", "program": "our DFT code", "known_error": "In our tests on 61 crystals, our DFT code and VASP agreed within 0.05 eV on a centre and 1 point on a share nine times in ten, but another choice of orbitals often changes a share by 10 to 60% of itself, and typically moves a centre by 0.1 eV, or by 0.3 for an early metal's d and 0.7 for a metal's p."}, "notes": ["Our DFT code projects the states on free atoms' orbitals, made orthogonal by Löwdin's method, and our own script averages over energy, so counts and shares are approximate.", "A shell's centre is the mean energy of the middle 80% of its filled states, over all its element's atoms, and its marks are the means around their 10% and 90% points. Its count includes its share of the bonds, so a formally empty shell has one too.", "Energies are from the Fermi level, and states are counted down to −12 eV, or −17 for Pa 6d, Se 4p and Cl 3p. A shell may have gaps between its marks, so its centre is a mean and needn't be a level. Weight in a distant band can pull a mark far out, and the centre too.", "In reality the 5f states of Pa are much changed by spin–orbit coupling and by correlation, which are left out, so their figures are only a rough guide.", "Densities of states are of both spins, and are converged to about 5%, except beside narrow peaks and in dips. Those at the Fermi level are averaged over about 0.1 eV, so beside a steep edge they take in its tail.", "The rest of the states lies in shells that aren't named, such as most elements' outer s, or in no orbital, as between the atoms. Most metals' empty p shells aren't projected on, so their neighbours' counts and shares take in part of that weight.", "The d shell of Pa is wide enough to take in part of the neighbours' states, so its weight in the filled states and at the Fermi level can be too high.", "These states are calculated without spin–orbit coupling, which would split Se 4p.", "The remaining notes are on the crystal's structure and ground state.", "Few compounds of Pa have been made, so a missing competing phase is likelier than usual.", "A partly filled 5f shell has several states in r²SCAN, and a calculation can end in one that is up to 0.1 eV per atom above the lowest, with another gap and another ranking of the magnetic orders.", "r²SCAN puts the filled 5f levels of protactinium too high and the empty ones too low, which can close a gap, and then makes its magnetic order unreliable.", "r²SCAN+rVV10 can give a metal moments that are too large, or that the real one lacks, and can choose the wrong order."], "caution": "The crystal's structure or ground state is in some doubt; see the notes after the results.", "values": {"filled_shells": {"Pa 6d": {"electrons_per_atom": 2.6, "centre_eV": null, "lower_mark_eV": null, "upper_mark_eV": -2.3}, "Pa 5f": {"electrons_per_atom": 1.7, "centre_eV": -1.98, "lower_mark_eV": -3.9, "upper_mark_eV": -0.3}, "Se 4p": {"electrons_per_atom": 4.2, "centre_eV": -3.13, "lower_mark_eV": -5.0, "upper_mark_eV": -1.8}, "Cl 3p": {"electrons_per_atom": 5.2, "centre_eV": -4.65, "lower_mark_eV": -5.7, "upper_mark_eV": -2.7}}, "states_at_the_fermi_level_per_eV_per_atom": 0.25, "mean_states_per_eV_per_atom_in_ranges_from_the_fermi_level": {"−1.5 to 0 eV": 0.15, "−0.3 to 0 eV": 0.18, "0 to 0.3 eV": 1.23, "0 to 1.5 eV": 2.43}, "shares_at_the_fermi_level_percent": {"Pa 5f": 87, "Pa 6d": 7, "Se 4p": 3, "Cl 3p": 1, "the rest": 1}, "states_at_the_fermi_level_per_eV_per_atom_of_its_element": {"Pa 6d": 0.063, "Pa 5f": 0.75, "Se 4p": 0.015, "Cl 3p": 0.014}}, "structure": {"cell": {"a": 7.756, "b": 14.035, "c": 7.198}, "sites": [["Pa", "4a", 0, 0, 0], ["Pa", "4b", 0.25, 0.1972, 0.4105], ["Se", "4b", 0.25, 0.0024, 0.2945], ["Se", "4b", 0.25, 0.1091, 0.7684], ["Se", "8c", 0.0042, 0.2023, 0.131], ["Cl", "4b", 0.25, 0.6071, 0.3149]], "relaxed_in": "r²SCAN+rVV10", "starting_structure": "a calculated one from the Alexandria database"}, "ground_state": {"method": "r²SCAN+rVV10", "program": "our DFT code", "energy_above_hull_meV_per_atom": 39, "magnetic_order": "ferromagnetic", "kind_of_order_is_decided_in_this_method": false}, "notes_on_the_results": {"notes": ["Part of Pa 6d lies far down, among the s bands, which pull its lower mark down to −13.2 eV, and can pull its centre too, which comes out at −5.15 eV, so neither is given as a value.", "Within 1.5 eV of the Fermi level the density of states, per eV and atom and averaged over about 0.1 eV, is highest (3.60) at +0.50 eV. Unaveraged, it is under 0.002, as in a gap or a very light band, from about −1.04 to −0.59 eV.", "The remaining notes are on the crystal's structure and ground state.", "The ground state's moments on protactinium are the spins alone, without the orbital moments that spin–orbit coupling brings. The real moments on protactinium, and their order, may be quite different, or they may vanish.", "The magnetic order is undecided, since the lowest states are too close to rank with confidence.", "Spin–orbit coupling takes the ground state's density of states at the Fermi level from 0.25 to 0.48 per eV per atom."]}, "run_times": {"this_property": ["Our DFT code, r²SCAN+rVV10 single point with density of states (14 atoms, 6×6×6 k-mesh, 10×10×10 k-mesh for the density of states, spin-polarised): 5.9 min on 16 vCPUs (Intel Xeon)."]}}